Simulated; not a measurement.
{"material": "amorphous B₄₂Si₃₀N₂₁H₇ at 2.657 g/cm³", "nominal_atomic_percent": {"B": 42.0, "H": 7.0, "N": 21.0, "Si": 30.0}, "how_its_cells_were_made": "Learned potentials (NEPs) cooled 6 melts of about 105 atoms (starting temperature 3200 to 3400 K) at 6.9 to 29 K/ps, at the stated density. Of several coolings of each, the amorphous one of lowest energy was annealed by the learned potential PET-MAD. The amorphous ones were 6 from NEP89. VASP, in r²SCAN+rVV10 without spin, then relaxed each glass's atoms at 0 K. Springs hindered gas molecules from forming while it was hot. The density is an input. So fast a quench leaves far more dangling bonds than a real film has, and the composition may really crystallise or unmix.", "cell": "Number 2 of 6. One cell's values scatter about the glass's.", "atoms_in_the_cell": {"B": 45, "H": 7, "N": 22, "Si": 32}, "structure": {"method": "A learned potential's quench, last relaxed in r²SCAN+rVV10 by our DFT code.", "cubic_cell_side_angstrom": 10.205, "positions_angstrom": {"B": [[5.15, 5.47, 6.09], [3.07, 1.61, 9.13], [7.71, 1.83, 2.74], [4.0, 4.71, 3.06], [4.4, 7.63, 8.24], [7.47, 0.79, 4.17], [3.31, 9.25, 7.64], [4.87, 9.78, 3.62], [4.61, 3.92, 5.24], [9.37, 3.87, 5.18], [3.95, 8.07, 6.61], [3.94, 8.92, 9.36], [5.12, 7.26, 5.63], [0.66, 8.35, 6.34], [3.88, 0.25, 8.83], [4.83, 0.25, 1.94], [3.71, 7.23, 9.78], [0.61, 2.02, 5.18], [7.41, 7.13, 10.03], [6.79, 9.47, 7.7], [6.3, 6.65, 0.94], [5.38, 7.37, 2.1], [6.29, 2.08, 3.77], [7.72, 1.2, 1.15], [5.8, 9.0, 2.37], [5.14, 2.97, 1.18], [7.86, 8.28, 6.99], [2.02, 1.06, 4.82], [9.71, 5.59, 3.4], [3.79, 6.39, 2.48], [4.56, 2.82, 6.52], [3.64, 3.21, 9.21], [5.75, 0.67, 4.65], [1.05, 9.81, 5.52], [4.58, 6.45, 0.78], [1.66, 9.54, 7.2], [3.64, 5.06, 1.32], [9.53, 8.4, 7.38], [7.51, 6.03, 7.16], [5.95, 1.74, 1.95], [6.32, 0.04, 1.08], [9.29, 4.23, 7.37], [4.77, 1.31, 3.31], [6.56, 9.45, 4.01], [1.56, 0.97, 6.38]], "H": [[5.38, 0.77, 5.76], [0.05, 3.97, 2.01], [7.78, 6.97, 4.46], [8.47, 2.74, 2.9], [2.83, 1.1, 5.84], [5.88, 9.78, 7.0], [3.61, 2.29, 6.97]], "N": [[4.47, 3.96, 1.93], [3.21, 4.37, 8.46], [1.97, 2.3, 2.1], [1.98, 5.48, 6.27], [8.83, 7.08, 9.98], [0.97, 5.82, 3.66], [3.29, 3.95, 4.18], [6.24, 3.41, 4.55], [1.09, 7.36, 1.24], [6.64, 5.23, 6.37], [8.79, 5.55, 7.61], [9.03, 6.13, 2.24], [2.27, 4.88, 0.79], [8.83, 4.81, 4.27], [0.35, 3.79, 7.96], [5.84, 2.66, 7.21], [1.04, 6.21, 8.79], [7.42, 4.28, 0.3], [9.06, 8.97, 1.78], [5.02, 3.25, 9.88], [0.55, 3.46, 5.06], [8.6, 3.38, 6.35]], "Si": [[1.21, 3.58, 1.17], [7.08, 4.83, 3.82], [3.33, 10.2, 0.6], [9.53, 0.15, 0.76], [3.03, 2.22, 3.5], [6.45, 7.56, 8.31], [8.57, 0.07, 7.38], [6.91, 3.54, 6.21], [7.58, 5.33, 1.67], [1.65, 9.41, 3.56], [5.85, 4.98, 9.93], [3.75, 8.42, 4.65], [1.32, 1.22, 8.3], [1.94, 6.46, 0.02], [9.2, 0.78, 5.25], [5.91, 10.04, 9.38], [6.07, 2.11, 8.83], [1.89, 7.1, 2.81], [7.99, 2.69, 9.99], [10.19, 9.6, 8.86], [7.74, 9.78, 2.45], [7.01, 7.97, 5.24], [9.83, 8.72, 4.62], [1.71, 4.69, 4.78], [4.5, 5.57, 8.06], [1.42, 0.67, 1.71], [0.07, 2.82, 9.41], [9.66, 6.81, 8.48], [5.28, 6.35, 3.93], [1.66, 4.88, 7.86], [9.59, 7.42, 1.29], [2.17, 7.22, 6.17]]}}, "density": {"method": "It's an input.", "g_per_cm3": 2.66}, "pressure": {"method": "The static pressure at that density, in r²SCAN+rVV10 by our DFT code.", "known_error": "It was within 1.5 GPa of VASP's in 19 films. It depends on the quench, and isn't a prediction of a deposited film's stress.", "gpa": 4.1}, "thermal_conductivity": {"method": "Calculated by the harmonic theory of Allen and Feldman, in r²SCAN+rVV10 without spin, by our plane-wave PAW DFT code. That relaxed the cell's atoms again at its volume, to 0.003 eV/Å, and found its force constants by perturbation theory, at 500 eV and the k-point (¼, ¼, ¼). They were interpolated to 4×4×4 wavevectors. The long-ranged forces of the Born charges are left out in this cell, where the filled and empty levels at that k-point, which may be a defect's, lie within 0.5 eV, and the levels there are smeared by 0.05 eV. A mode's diffusivity sums its couplings to the others by the heat flux, and we gave that sum's delta function a Gaussian's standard deviation of 1.7 meV, which is four spacings of the lower half of the modes. The modes have Bose–Einstein statistics, and the structure is frozen at every temperature. Anharmonicity, the long free paths of sound waves, any electrons' heat and a film's interfaces are left out.", "known_error": "It failed its check, and can read far too low. For 17 films of silicon nitride, silicon and carbon at room temperature, it gave a median 0.7 of the measured value, and 0.4 to 1.0 for eight in ten. It told them apart no better than one constant does. Hydrogenated silicon came out at a third of the measured value, and a bulk diamond-like carbon at under a tenth. Three carbon films read 0.8 to 1.5 at room temperature, and 0.4 to 0.9 at 100 K.", "cautions": ["Some of these results are doubtful; see the notes after them."], "at_300_k_w_per_m_k": 1.08, "along_x_y_and_z_at_300_k_w_per_m_k": [1.17, 0.979, 1.1], "by_temperature_w_per_m_k": {"100 K": 0.449, "150 K": 0.694, "200 K": 0.871, "250 K": 0.995, "300 K": 1.08, "400 K": 1.19, "500 K": 1.26, "600 K": 1.3}, "notes_on_the_results": {"cautions": ["In this cell, halving or doubling the Gaussian changes the value at 100 K by 13%."]}}, "run_times": ["r²SCAN+rVV10 relaxation, perturbation theory and Allen–Feldman sums in our DFT code (106 atoms): 438 s on 16 vCPUs (AMD EPYC)."]}